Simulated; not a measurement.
{"formula": "RaFe2Se3", "space_group": "Pm", "property": "phonon spectrum", "method": {"name": "harmonic phonons by finite displacements in r²SCAN+rVV10", "program": "Our DFT code for the forces and phonopy 4.13 for the interpolation, with our own scripts for the force constants and sums", "known_error": "In our tests of r²SCAN, 11 of 136 crystals with a measured structure had an imaginary mode, and in 7 crystals whose lowest mode was at 20i to 73i cm⁻¹, VASP's lay within 9 cm⁻¹ of it."}, "notes": ["The force constants are from frozen waves at 8 distinct wavevectors, on a superlattice that is at least 10 Å across.", "The LO–TO splitting is from Born charges and ε∞ found by perturbation theory in our DFT code with PBEsol+U, on the crystal as relaxed in PBEsol+U, with a U of 3.5 eV on Fe, so the longitudinal modes and the highest frequency are less sure than the rest.", "The optical frequencies at Γ are without the shift of the longitudinal modes.", "The zone's boundary is listed only where a wave doubles the cell.", "The dispersion's lines are in the reciprocal axes of the conventional cell, and run from Γ up to the wave that doubles the primitive cell. A point with * is interpolated, which is least sure for the lowest branches, and can make a real mode imaginary. At ζ = 0 the longitudinal modes have their shift for that direction.", "A negative frequency is an imaginary one.", "Wavevectors q are in the reciprocal axes of the conventional cell.", "The vibrations are calculated without spin–orbit coupling, which can shift them with such heavy atoms.", "The remaining notes are on the crystal's structure and ground state.", "The crystal's structure is within 0.1 Å of space group Amm2.", "Nearly all the compounds of Ra from which the hull is built are copies of like elements' compounds, so a missing competing phase is likelier than usual.", "r²SCAN's large moments can open a gap in a chalcogenide or pnictide of Fe, Co or Ni that is really a metal, as FeSe is, though a real gap may also be over twice as wide.", "r²SCAN+rVV10 can choose the wrong magnetic order, or give one to a crystal that really has none."], "caution": "Some of these results are doubtful; see the notes after them.", "values": {"has_imaginary_modes": true, "most_imaginary_frequency_cm-1": -9, "most_imaginary_at": "q = (1/2, 0, 1/2)", "highest_frequency_cm-1": 301, "optical_frequencies_at_gamma_cm-1": [20, 44, 50, 50, 56, 60, 74, 78, 80, 82, 89, 92, 100, 112, 117, 123, 132, 150, 169, 175, 177, 198, 202, 204, 229, 232, 234, 244, 245, 267, 287, 290, 295], "highest_longitudinal_frequency_at_gamma_cm-1": 298, "frequencies_at_zone_boundary_cm-1": {"q = (1/2, 0, 1/2)": [-9, 30, 40, 43, 52, 54, 55, 60, 60, 70, 76, 84, 93, 98, 101, 105, 112, 119, 124, 136, 142, 167, 169, 177, 192, 199, 204, 230, 232, 237, 244, 245, 274, 283, 287, 301], "q = (1/2, 0, 0)": [18, 36, 37, 40, 43, 44, 57, 60, 60, 64, 74, 82, 86, 94, 100, 100, 113, 117, 129, 132, 143, 168, 174, 177, 196, 198, 205, 230, 231, 243, 245, 245, 267, 285, 292, 296], "q = (0, 0, 1/2)": [19, 36, 38, 42, 43, 43, 58, 60, 61, 63, 75, 82, 85, 94, 100, 100, 114, 117, 129, 132, 143, 168, 174, 177, 196, 198, 204, 230, 231, 243, 245, 245, 267, 285, 292, 297], "q = (1/2, 1/2, 0)": [28, 31, 40, 42, 53, 54, 56, 61, 70, 70, 74, 74, 88, 91, 101, 107, 110, 112, 123, 128, 140, 145, 164, 190, 203, 206, 226, 227, 230, 238, 245, 257, 269, 273, 282, 288], "q = (0, 1/2, 1/2)": [28, 31, 42, 43, 54, 55, 56, 60, 70, 70, 74, 74, 87, 91, 101, 107, 110, 112, 123, 128, 140, 145, 165, 190, 203, 206, 226, 227, 230, 238, 244, 258, 268, 273, 282, 289], "q = (1/2, 1/2, 1/2)": [30, 31, 32, 33, 56, 60, 66, 67, 70, 70, 74, 80, 96, 100, 102, 102, 104, 110, 127, 133, 138, 141, 164, 187, 200, 205, 226, 227, 229, 238, 245, 254, 272, 273, 279, 292], "q = (0, 1/2, 0)": [40, 40, 41, 42, 53, 55, 55, 57, 61, 62, 65, 68, 89, 89, 101, 104, 105, 115, 120, 125, 140, 148, 169, 195, 203, 206, 226, 227, 235, 238, 247, 254, 269, 276, 279, 289]}, "dispersion_cm-1": {"(ζ, 0, 0)": {"ζ = 0": [0, 0, 0, 20, 44, 50, 52, 56, 73, 74, 78, 80, 85, 89, 92, 100, 112, 117, 123, 132, 150, 169, 177, 178, 198, 202, 204, 229, 232, 241, 244, 245, 268, 287, 291, 296], "ζ = 1/4*": [14, 23, 26, 35, 41, 47, 55, 56, 66, 71, 76, 84, 84, 91, 97, 100, 112, 117, 126, 132, 148, 168, 176, 177, 198, 199, 205, 229, 232, 242, 244, 245, 268, 286, 292, 296], "ζ = 1/2": [18, 36, 37, 40, 43, 44, 57, 60, 60, 64, 74, 82, 86, 94, 100, 100, 113, 117, 129, 132, 143, 168, 174, 177, 196, 198, 205, 230, 231, 243, 245, 245, 267, 285, 292, 296]}, "(0, ζ, 0)": {"ζ = 0": [0, 0, 0, 20, 44, 50, 50, 56, 60, 78, 80, 80, 82, 89, 92, 100, 112, 117, 123, 132, 150, 170, 175, 177, 198, 202, 223, 231, 232, 234, 244, 245, 267, 287, 290, 295], "ζ = 1/4*": [29, 31, 34, 42, 46, 48, 50, 52, 60, 71, 73, 80, 82, 87, 93, 99, 111, 119, 123, 132, 139, 161, 170, 192, 199, 203, 224, 228, 235, 237, 246, 247, 268, 282, 286, 292], "ζ = 1/2": [40, 40, 41, 42, 53, 55, 55, 57, 61, 62, 65, 68, 89, 89, 101, 104, 105, 115, 120, 125, 140, 148, 169, 195, 203, 206, 226, 227, 235, 238, 247, 254, 269, 276, 279, 289]}, "(0, 0, ζ)": {"ζ = 0": [0, 0, 0, 20, 44, 50, 54, 56, 72, 74, 78, 80, 84, 89, 92, 100, 112, 117, 123, 132, 150, 169, 177, 179, 198, 202, 204, 229, 232, 241, 244, 245, 268, 287, 291, 296], "ζ = 1/4*": [14, 23, 26, 36, 42, 48, 55, 57, 66, 70, 76, 83, 84, 91, 97, 100, 113, 117, 126, 132, 147, 168, 176, 177, 198, 199, 204, 229, 232, 242, 245, 245, 268, 286, 292, 296], "ζ = 1/2": [19, 36, 38, 42, 43, 43, 58, 60, 61, 63, 75, 82, 85, 94, 100, 100, 114, 117, 129, 132, 143, 168, 174, 177, 196, 198, 204, 230, 231, 243, 245, 245, 267, 285, 292, 297]}}, "density_of_states": {"bin_width_cm-1": 20, "percent_of_modes": [1, 8, 12, 11, 10, 7, 9, 2, 4, 5, 4, 9, 6, 4, 7, 0], "percent_imaginary": "<0.1"}, "mean_frequency_cm-1": null, "zero_point_energy_meV_per_atom": null, "vibrational_entropy_J_per_K_mol_atoms": null, "isochoric_heat_capacity_J_per_K_mol_atoms": null}, "structure": {"cell": {"a": 7.597, "b": 5.484, "c": 7.608, "beta": 105.38}, "sites": [["Ra", "1a", 0, 0, 0], ["Ra", "1b", 0.366, 0.5, 0.633], ["Fe", "2c", 0.5401, 0.2351, 0.1758], ["Fe", "2c", 0.8215, 0.2349, 0.459], ["Se", "1a", 0.0925, 0, 0.4866], ["Se", "1a", 0.5158, 0, 0.9057], ["Se", "1a", 0.5408, 0, 0.4548], ["Se", "1b", 0.2794, 0.5, 0.144], ["Se", "1b", 0.8032, 0.5, 0.1967], ["Se", "1b", 0.8522, 0.5, 0.719]], "relaxed_in": "r²SCAN+rVV10", "starting_structure": "a calculated one, made by putting other elements into a structure from the Materials Project or the Crystallography Open Database, with its cell estimated from like compounds, by learned potentials and a fit to DFT's volumes"}, "ground_state": {"method": "r²SCAN+rVV10", "program": "our DFT code", "energy_above_hull_meV_per_atom": 0, "magnetic_order": "antiferromagnetic"}, "notes_on_the_results": {"notes": ["There are imaginary modes at 1 of the 8 wavevectors that were calculated. The lowest calculated mode is 9i cm⁻¹ at q = (1/2, 0, 1/2). It has 65% of its kinetic energy on Se and 33% on Ra. Se moves furthest. So the crystal would probably distort at 0 K, unless zero-point motion prevents it. Heat can make such a structure stable, which harmonic phonons can't show.", "The sums over the modes don't count as values, since they need every mode to be real. With every imaginary mode taken as a real one of the same size, the sums over the zone give a mean frequency of 141 cm⁻¹, a zero-point energy of 26.3 meV per atom, and at 298 K an entropy of 40.6 and a heat capacity of 23.7 J/(K·mol of atoms). The lowest gap in the spectrum runs from 258 to 266 cm⁻¹.", "The forces are those of its calculated antiferromagnetic order at 0 K.", "The remaining notes are on the crystal's structure and ground state.", "The crystal's relaxation began in space group Cmcm with 12 atoms in the primitive cell, and didn't keep that symmetry."]}, "run_times": {"this_property": ["Our DFT code, r²SCAN+rVV10 single point, 63 runs (24 atoms, 96 k-points, spin-polarised): 5.7 to 31 min each on 16 vCPUs, summing to 16 h.", "Our DFT code, r²SCAN+rVV10 single point, 120 runs (48 atoms, 48 k-points, spin-polarised): 5.6 to 27 min each on 32 vCPUs, summing to 33 h.", "Our DFT code, PBEsol+U single point (24 atoms, 18 k-points, spin-polarised): 3.1 min on 4 vCPUs (Intel Xeon).", "Our DFT code, PBEsol+U single point (24 atoms, 64 k-points, spin-polarised): 1.7 min on 16 vCPUs (Intel Xeon).", "Our DFT code, PBEsol+U relaxation (24 atoms, 32 k-points, spin-polarised, 14 steps): 12 min on 16 vCPUs (Intel Xeon).", "Our DFT code, PBEsol+U single point with band energies, 2 runs (24 atoms, 64 k-points, spin-polarised): 2.8 min (bands at 38 k-points) and 9.6 min (bands at 88 k-points) on 16 vCPUs.", "Our DFT code, PBEsol+U DFPT permittivity and Born charges with their ground state (24 atoms, 36 k-points, 288-point k-mesh for the field's response in a reduced basis, spin-polarised): 34 min on 32 vCPUs (Intel Xeon).", "phonopy, phonon spectrum and thermal properties from given force constants (12 atoms): 9 s on 4 vCPUs (Intel Xeon).", "phonopy, phonon density of states from given force constants (12 atoms): 5 s on 4 vCPUs (Intel Xeon).", "phonopy, phonon dispersion from given force constants (12 atoms): 3 s on 4 vCPUs (Intel Xeon).", "Together these used 1324 vCPU-hours."]}}